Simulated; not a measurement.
{"material": "amorphous HfAl₂O₅", "defect": "Ru in place of Al", "method": "These results are calculated by density functional theory, in the hybrid HSE06 unless a key names another functional. The film is modelled by 6 periodic cells, with no surface, which were chosen from 8 for a low energy and a wide gap. First the learned potential PET-MAD-S 1.6 quenched them from the melt at about 70 K/ps, with springs to keep hot anions from pairing. r²SCAN then aged each by keeping whichever of over 100 local disturbances lowered it, and r²SCAN+rVV10 relaxed it to zero stress. Plain r²SCAN then relaxed its atoms once more. Each site is a random Al atom of a cell. The film only relaxes about the defect, and isn't melted or annealed with it, so an impurity that was there during growth may be bonded otherwise. Our plane-wave PAW DFT code relaxed each charge at fixed volume and spin, first in r²SCAN (500 eV) from distorted starts and from the neighbouring charges' structures, and then in HSE06 (450 eV) from the best of those, at the k-point (¼, ¼, ¼), with Γ too for the band edges. Spin–orbit coupling and zero-point motion are left out. Charged cells have Kumagai and Oba's correction, and vertical levels that of Gake et al., both in our own code, with the film's dielectric constants from perturbation theory in r²SCAN, at Γ in one to three of its cells.", "known_error": "In our tests, mostly on vacancies, H and main-group guests in oxides and nitrides, a site's thermodynamic level in HSE06 moved by 0.05 eV in VASP at the same structures (root mean square), by 0.2 in a cell four times as large, and by 0.2 with 60% more starts, which moved a mean of six sites by 0.1. Most hardly moved, and a few by 1 eV or more. Those starts moved HSE06's vertical levels by 0.4 eV, and formation energies in both HSE06 and r²SCAN by 0.2, apart from two sites in Si₃N₄. Where we compared them, HSE06's gaps of such cells lay from about 1.5 eV under measured ones (SiO₂ and AlN) to about 1 over (Nb₂O₅), so whether a level near an edge is in a real film's gap isn't settled.", "check_against_measurements": "In HSE06, eleven vertical levels in amorphous oxides were 0.9 eV from measured absorption, photoemission and detrapping energies (root mean square), which misses our bar of 0.6, though an absorption also has the attraction that these leave out. The error in a change was 1.2 eV, against 2.1 for predicting none. HSE06's thermodynamic levels in two silicate glasses failed against redox potentials in melts: under 80% of pairs were in order, and changes were worse than predicting none. A melt compensates each charge and these cells don't, and the errors follow the defect's charge, by about 1 eV for each unit.", "definitions": "A level is the Fermi level at which two relaxed charges are equal in energy, whatever barrier lies between them. A vertical level keeps the atoms of its first charge, and has no attraction between electron and hole. Each method's edges are its own highest filled and lowest empty levels of the same cell with nothing added. They can be tail states, and they and the film's own traps can lie on the miscoordinated atoms that a fast quench leaves. U is the level at which a charge gains an electron less that at which it loses one. It is given only at sites where every carrier is on or beside the defect, and the spin on the Ru changes in both steps with no bond between anions made or broken, so its mean needn't be the difference of the mean levels. A carrier counts as spread if under about half of it lies in a sphere of 15 atoms' volume. So small a cell can't hold a shallow, hydrogen-like state. A state with no unpaired electron is spin-restricted. Each method has its own state of each charge, which is the lowest that it found, except that one with a spread carrier has to be 0.7 eV lower to count, and one with a carrier trapped elsewhere 0.5 eV. Charges that weren't tried can be lower, as the film itself can trap further carriers. A bond is any contact within 0.45 Å of the covalent radii's sum that no third atom bridges at over 80°. Formation energies have the Fermi level at the method's own valence edge, and exchange atoms with hcp Ru and fcc Al. They leave out what the glass itself gained, where undoing the defect shows a gain. If the Ru held all the change, its formal valence would be the charge plus 3. An atom's spin or share is that in its Voronoi cell.", "charges_tried": ["+3", "+2", "+1", "0", "−1"], "site": "2 of 6", "place_angstrom": [2.58, 7.55, 4.81], "bonds_of_the_Al_that_was_there_in_r2scan": "O at 1.83, O at 1.84, O at 1.85, O at 1.89, O at 1.93, O at 2.29 Å", "the_host_cells_atoms_by_number_of_bonds_in_r2scan": {"Al": {"4": 13, "5": 8, "6": 7}, "Hf": {"6": 6, "7": 7, "8": 1}, "O": {"2": 2, "3": 49, "4": 19}}, "structure_before_relaxing_made_from_the_r2scan_host": {"lattice_angstrom": [[10.732, -0.236, -0.228], [-0.23, 10.615, 0.02], [-0.227, 0.023, 10.949]], "positions_angstrom": {"Al1": [4.7, 9.43, 9.65], "Al2": [2.92, 1.14, 8.83], "Al3": [5.49, 3.4, 0.52], "Al4": [5.31, 6.59, 3.25], "Al5": [2.24, 4.52, 8.93], "Al6": [5.73, 9.26, 7.14], "Al7": [6.22, 8.2, 0.74], "Al8": [5.25, 9.54, 4.17], "Al9": [9.05, 7.23, 0.06], "Al10": [7.95, 2.32, 3.15], "Al11": [4.5, 2.11, 3.25], "Al12": [7.86, 7.38, 3.32], "Al13": [5.04, 6.18, 6.59], "Al14": [5.91, 1.43, 9.15], "Al15": [9.43, 2.27, 7.7], "Al16": [-0.6, 1.37, 5.15], "Al17": [4.65, 0.27, 1.13], "Al18": [2.67, 4.89, 3.55], "Al19": [5.08, 3.78, 8.22], "Al20": [10.55, 3.86, 3.59], "Al21": [0.62, 2.43, 10.45], "Al22": [8.09, 4.91, 1.52], "Al23": [1.06, 1.83, 2.57], "Al24": [8.66, 4.99, 9.36], "Al25": [5.43, 4.01, 4.84], "Al26": [6.66, 6.83, 8.88], "Al27": [0.74, 5.28, 6.14], "Hf28": [8.53, -0.19, 9.1], "Hf29": [0.55, 10.45, 7.16], "Hf30": [2.9, 3.01, 6.3], "Hf31": [6.69, 1.67, 5.87], "Hf32": [3.79, 6.57, 0.07], "Hf33": [2.6, 7.97, 8.03], "Hf34": [10.46, 7.96, 4.89], "Hf35": [9.47, 9.7, 1.72], "Hf36": [1.23, 9.52, 10.48], "Hf37": [2.37, 10.08, 3.18], "Hf38": [0.43, 5.35, 0.76], "Hf39": [8.85, 2.06, 0.38], "Hf40": [9.8, 7.6, 8.19], "Hf41": [8.47, 5.2, 6.17], "O42": [7.37, 1.32, 10.04], "O43": [5.61, 3.12, 9.79], "O44": [8.56, 1.0, 2.12], "O45": [9.34, 3.96, -0.15], "O46": [6.26, 10.12, 8.63], "O47": [1.96, 6.53, 0.77], "O48": [9.52, 6.05, 1.44], "O49": [4.96, 7.33, 1.59], "O50": [9.13, 8.64, 3.42], "O51": [10.24, 9.81, 8.72], "O52": [1.07, 6.51, 4.94], "O53": [5.51, 7.72, 10.0], "O54": [2.69, 1.59, 3.19], "O55": [4.2, 3.96, 3.42], "O56": [10.38, 6.22, 6.79], "O57": [1.9, 4.11, 4.96], "O58": [4.45, 4.78, 0.48], "O59": [4.18, 9.16, 7.9], "O60": [0.35, -0.11, 5.1], "O61": [10.02, 4.21, 5.24], "O62": [8.95, 3.92, 7.9], "O63": [4.89, 0.15, 2.99], "O64": [1.16, 4.1, 10.24], "O65": [5.64, 5.45, 8.22], "O66": [8.44, 1.53, 4.71], "O67": [5.61, 9.82, 0.44], "O68": [3.46, 6.46, 3.61], "O69": [-0.24, 8.7, 0.62], "O70": [7.01, 5.95, 2.56], "O71": [1.09, 4.65, 2.64], "O72": [3.33, 3.12, 8.55], "O73": [2.4, 1.25, 7.08], "O74": [1.44, 8.68, 6.45], "O75": [8.18, 8.29, 9.41], "O76": [8.15, 6.2, 7.97], "O77": [7.16, 3.35, 1.19], "O78": [6.3, 2.51, 3.73], "O79": [7.91, 8.2, 1.21], "O80": [7.03, 3.76, 5.82], "O81": [9.57, 8.8, 6.56], "O82": [0.73, 0.12, 2.37], "O83": [0.29, 2.5, 1.15], "O84": [4.73, 2.02, 1.36], "O85": [9.45, 0.06, -0.01], "O86": [5.92, 10.25, 5.67], "O87": [3.42, 6.95, 6.39], "O88": [2.99, 6.09, 9.05], "O89": [5.65, 2.14, 7.56], "O90": [9.93, 6.18, 9.88], "O91": [-0.16, 1.77, 6.82], "O92": [1.49, 4.33, 7.38], "O93": [4.53, 2.18, 5.2], "O94": [6.24, 8.18, 3.67], "O95": [9.89, 1.83, 9.33], "O96": [4.4, 0.63, 9.7], "O97": [8.98, 3.76, 2.75], "O98": [2.82, 10.04, 1.22], "O99": [1.99, 10.06, 8.61], "O100": [8.11, 1.12, 7.39], "O101": [6.15, 7.59, 7.14], "O102": [7.46, 5.95, 10.43], "O103": [1.76, 1.18, 10.21], "O104": [3.13, 8.56, 10.18], "O105": [1.31, 8.53, 3.74], "O106": [0.9, 7.92, 9.18], "O107": [0.13, 2.37, 3.92], "O108": [3.63, 9.02, 4.52], "O109": [5.69, 5.81, 4.9], "O110": [8.69, 6.62, 4.74], "O111": [4.43, 4.34, 6.48], "Ru112": [2.58, 7.55, 4.81]}}, "gap_in_hse06_ev": 5.89, "gap_in_r2scan_ev": 4.81, "levels": [{"charges": "+3/+2", "above_valence_edge_in_hse06_ev": -0.11, "below_conduction_edge_in_hse06_ev": 6.0, "above_valence_edge_in_r2scan_ev": -0.51, "notes_on_hse06": ["Here it lies below the valence edge, so charge +3 is at best metastable."]}, {"charges": "+2/+1", "above_valence_edge_in_hse06_ev": 1.62, "below_conduction_edge_in_hse06_ev": 4.27, "above_valence_edge_in_r2scan_ev": 1.14}, {"charges": "+1/0", "above_valence_edge_in_hse06_ev": 2.86, "below_conduction_edge_in_hse06_ev": 3.03, "above_valence_edge_in_r2scan_ev": 2.19}, {"charges": "0/−1", "above_valence_edge_in_hse06_ev": 3.61, "below_conduction_edge_in_hse06_ev": 2.27, "above_valence_edge_in_r2scan_ev": 2.8}], "vertical_levels": [{"from_charge": "+3", "to_charge": "+2", "above_valence_edge_in_hse06_ev": 0.98, "below_conduction_edge_in_hse06_ev": 4.9}, {"from_charge": "+2", "to_charge": "+1", "above_valence_edge_in_hse06_ev": 2.59, "below_conduction_edge_in_hse06_ev": 3.3}, {"from_charge": "+1", "to_charge": "+2", "above_valence_edge_in_hse06_ev": 0.67, "below_conduction_edge_in_hse06_ev": 5.22}, {"from_charge": "+1", "to_charge": "0", "above_valence_edge_in_hse06_ev": 3.93, "below_conduction_edge_in_hse06_ev": 1.95}, {"from_charge": "0", "to_charge": "+1", "above_valence_edge_in_hse06_ev": 1.72, "below_conduction_edge_in_hse06_ev": 4.17}, {"from_charge": "0", "to_charge": "−1", "above_valence_edge_in_hse06_ev": 4.96, "below_conduction_edge_in_hse06_ev": 0.93}, {"from_charge": "−1", "to_charge": "0", "above_valence_edge_in_hse06_ev": 2.36, "below_conduction_edge_in_hse06_ev": 3.53}], "u_by_charge_in_hse06_ev": {"+2": 1.73, "+1": 1.24, "0": 0.75}, "states_in_hse06": [{"charge": "+3", "unpaired_electrons": 2, "carriers": "on or beside the defect", "formation_energy_in_r2scan_ev": 3.95, "correction_included_in_hse06_ev": 1.73, "bonds_of_the_added_Ru": "O at 1.81, O at 1.81, O at 1.87, O at 1.89, O at 1.92, O at 2.09 Å", "atoms_with_most_spin": [{"atom": "Ru112", "spin": 1.36}, {"atom": "O52", "spin": 0.21, "from_the_added_atom_angstrom": 1.9, "bonds": "Al at 1.82, Ru at 1.87, Hf at 2.25 Å"}, {"atom": "O108", "spin": 0.15, "from_the_added_atom_angstrom": 1.9, "bonds": "Al at 1.78, Ru at 1.92, Hf at 2.18 Å"}, {"atom": "O87", "spin": 0.15, "from_the_added_atom_angstrom": 1.9, "bonds": "Al at 1.89, Ru at 1.89, Hf at 2.19 Å"}], "other_minima": [{"uncorrected_energy_over_this_in_hse06_ev": -0.34, "unpaired_electrons": 4, "carriers": "some trapped elsewhere in the film"}], "unpaired_electrons_tried_in_either_method": [0, 2, 4], "starts": {"HSE06": 2, "r²SCAN": 15}, "largest_force_ev_per_angstrom": 0.016, "relaxed_positions_of_atoms_that_moved_over_0.15_angstrom": {"Al4": [5.51, 6.58, 3.2], "Al12": [7.97, 7.37, 3.19], "Al17": [4.67, 0.35, 0.92], "Hf34": [10.27, 7.99, 5.01], "Hf37": [2.51, 10.22, 3.06], "O68": [3.3, 6.48, 3.69]}}, {"charge": "+2", "unpaired_electrons": 3, "carriers": "on or beside the defect", "lowest_of_the_charges_tried_at_fermi_levels": "below 1.62 eV", "formation_energy_in_r2scan_ev": 3.44, "correction_included_in_hse06_ev": 0.89, "bonds_of_the_added_Ru": "O at 1.88, O at 1.90, O at 1.91, O at 1.92, O at 1.95, O at 2.03 Å", "atoms_with_most_spin": [{"atom": "Ru112", "spin": 2.06}, {"atom": "O52", "spin": 0.17, "from_the_added_atom_angstrom": 1.9, "bonds": "Al at 1.80, Ru at 1.88, Hf at 2.23 Å"}, {"atom": "O87", "spin": 0.17, "from_the_added_atom_angstrom": 1.9, "bonds": "Al at 1.82, Ru at 1.95, Hf at 2.15 Å"}, {"atom": "O105", "spin": 0.16, "from_the_added_atom_angstrom": 1.9, "bonds": "Ru at 1.90, Hf at 2.06, Hf at 2.29 Å"}], "unpaired_electrons_tried_in_either_method": [1, 3], "starts": {"HSE06": 1, "r²SCAN": 8}, "largest_force_ev_per_angstrom": 0.024, "relaxed_positions_of_atoms_that_moved_over_0.15_angstrom": {"Hf34": [10.31, 7.99, 4.93], "Ru112": [2.49, 7.64, 4.9]}}, {"charge": "+1", "unpaired_electrons": 2, "carriers": "on or beside the defect", "lowest_of_the_charges_tried_at_fermi_levels": "above 1.62 eV and below 2.86 eV", "formation_energy_in_r2scan_ev": 4.58, "correction_included_in_hse06_ev": 0.31, "bonds_of_the_added_Ru": "O at 1.91, O at 1.96, O at 1.96, O at 1.98, O at 1.98, O at 2.08 Å", "atoms_with_most_spin": [{"atom": "Ru112", "spin": 1.5}, {"atom": "O87", "spin": 0.15, "from_the_added_atom_angstrom": 2.0, "bonds": "Al at 1.81, Ru at 1.96, Hf at 2.13 Å"}, {"atom": "O105", "spin": 0.14, "from_the_added_atom_angstrom": 1.9, "bonds": "Ru at 1.91, Hf at 2.03, Hf at 2.25 Å"}], "unpaired_electrons_tried_in_either_method": [0, 2, 4], "starts": {"HSE06": 1, "r²SCAN": 10}, "largest_force_ev_per_angstrom": 0.011, "relaxed_positions_of_atoms_that_moved_over_0.15_angstrom": {"O52": [0.88, 6.46, 4.85]}}, {"charge": "0", "unpaired_electrons": 1, "carriers": "on or beside the defect", "lowest_of_the_charges_tried_at_fermi_levels": "above 2.86 eV and below 3.61 eV", "formation_energy_in_r2scan_ev": 6.77, "bonds_of_the_added_Ru": "O at 1.97, O at 2.02, O at 2.03, O at 2.06, O at 2.08, O at 2.10 Å", "atoms_with_most_spin": [{"atom": "Ru112", "spin": 0.81}], "other_minima": [{"uncorrected_energy_over_this_in_hse06_ev": 0.85, "unpaired_electrons": 3}], "unpaired_electrons_tried_in_either_method": [1, 3, 5], "starts": {"HSE06": 2, "r²SCAN": 13}, "largest_force_ev_per_angstrom": 0.043, "relaxed_positions_of_atoms_that_moved_over_0.15_angstrom": {"O52": [0.72, 6.34, 4.73], "O105": [1.18, 8.54, 3.61], "O108": [3.59, 9.18, 4.56], "Ru112": [2.38, 7.58, 4.85]}}, {"charge": "−1", "unpaired_electrons": 0, "carriers": "on or beside the defect", "lowest_of_the_charges_tried_at_fermi_levels": "above 3.61 eV", "formation_energy_in_r2scan_ev": 9.58, "correction_included_in_hse06_ev": -0.07, "bonds_of_the_added_Ru": "O at 2.05, O at 2.10, O at 2.10, O at 2.12, O at 2.15, O at 2.23 Å", "other_minima": [{"uncorrected_energy_over_this_in_hse06_ev": 0.63, "unpaired_electrons": 2}], "unpaired_electrons_tried_in_either_method": [0, 2, 4], "starts": {"HSE06": 2, "r²SCAN": 13}, "largest_force_ev_per_angstrom": 0.013, "relaxed_positions_of_atoms_that_moved_over_0.15_angstrom": {"Al8": [5.11, 9.59, 4.27], "Al12": [7.68, 7.43, 3.59], "Al17": [4.58, 0.22, 1.29], "Al20": [10.63, 4.11, 3.69], "Al22": [8.08, 4.97, 1.72], "Al23": [1.06, 1.99, 2.56], "Hf34": [10.37, 7.79, 4.84], "Hf37": [2.07, 10.07, 3.34], "O50": [8.97, 8.64, 3.48], "O52": [0.54, 6.14, 4.55], "O60": [0.6, 0.06, 5.01], "O61": [10.02, 4.05, 5.43], "O68": [3.4, 6.44, 3.41], "O71": [1.19, 4.49, 2.54], "O82": [0.61, 0.28, 2.37], "O94": [6.07, 8.2, 3.79], "O97": [8.98, 3.91, 2.92], "O98": [2.73, 10.03, 1.36], "O105": [0.94, 8.47, 3.48], "O107": [0.12, 2.54, 3.92], "O108": [3.46, 9.18, 4.62], "O110": [8.56, 6.6, 4.87], "Ru112": [2.26, 7.54, 4.82]}}]}